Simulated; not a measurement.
{"material": "amorphous Cu₅₁Si₂₆Nb₂₃", "family": "amorphous metals", "design": {"base": "Cu", "second": "Nb", "second_percent": 23, "third": "Si", "third_percent": 26, "fourth": null, "fourth_percent": 0}, "nominal_atomic_percent": {"Cu": 51.0, "Nb": 23.0, "Si": 26.0}, "method": "One cell of this glass, which learned potentials quenched from the melt and DFT then relaxed. One cell's values scatter about the glass's. So fast a quench leaves more disorder than a real glass has, and the composition may really crystallise or unmix. VASP then calculated the cells in r²SCAN at one k-point, without spin. A cell counts as relaxed if no force is over 0.15 eV/Å. For the moduli, our DFT code relaxed the atoms of this cell further, to a tolerance of 0.01 eV/Å, in r²SCAN at one k-point, at VASP's volume and with spin treated as in VASP. No atom moved by more than 0.09 Å. Our DFT code then relaxed the atoms again under each of six strains, at ±1%. A cell gives no moduli if an atom then moves by over 0.15 Å. One k-point is coarse for a metal, so a finer mesh could move the moduli either way. The moduli are Voigt's averages, an upper bound. Neighbours are counted within the mean of their solid-angle shells, and their means are over the atoms. The mean bond length averages each kind of bond's median. The formation energy is from the elements' crystals and molecules, whose runs had their own cutoff and k-meshes, with no correction.", "check_against_measurements": {"summary": "Against measurements on amorphous metals, this method's mean error, and its root-mean-square error in a change, were: density 3% high and 9% (31 cases); Young's modulus 9% low and 17% (58 cases, and 2 with no value). Over amorphous materials of all sorts, they were 1% high and 2% for 50 bond lengths, and 1% high and 13% for 53 coordination numbers. No formation energy or thermal conductivity was compared. Magnetisations were compared almost only for alloys rich in Fe, Co and Ni. The spins start parallel, so a dilute alloy can keep a moment here and really be no ferromagnet, as Co₄₅Y₅₅ did, with 0.12 T. Moduli for which DFT relaxed the atoms under strain, as here, weren't compared with measurements. In those that were, a learned potential proposed how the atoms shift, which relaxes them less fully, and so gives stiffer values. So this record's method is probably further below measured moduli, on average, than that comparison shows.", "properties": {"density": {"bar": "missed, with an error in a change of 9%, against a bar of 5.5% and 80% for predicting no change", "least_change_taken_as_resolved": "10%"}, "Young's modulus": {"bar": "unchecked", "least_change_taken_as_resolved": "22%"}}}, "atoms_in_the_cell": {"Cu": 51, "Nb": 23, "Si": 26}, "density_g_per_cm3": 7.475, "youngs_modulus_gpa": 132.725, "mean_coordination": 11.96, "mean_bond_length_angstrom": 2.661, "formation_energy_ev_per_atom": -0.159, "bulk_modulus_gpa": 160.551, "shear_modulus_gpa": 48.717, "failures": [], "structure_from_the_learned_potential": {"cubic_cell_side_angstrom": 11.069, "positions_angstrom": {"Cu": [[7.371, 11.016, 5.427], [3.498, 1.885, 6.541], [2.277, 2.262, 0.258], [1.609, 1.132, 9.306], [3.903, 8.535, 6.866], [2.303, 2.285, 2.795], [1.706, 10.845, 5.579], [8.254, 8.874, 5.919], [4.801, 9.76, 8.832], [0.222, 7.862, 9.007], [4.486, 2.367, 10.503], [8.948, 9.576, 3.614], [7.555, 6.685, 4.981], [10.648, 1.5, 3.77], [2.237, 7.293, 10.508], [0.734, 5.286, 9.909], [3.196, 10.661, 10.398], [5.392, 5.708, 4.33], [0.228, 2.572, 1.534], [1.515, 10.969, 3.226], [5.9, 0.533, 3.692], [4.821, 8.844, 0.396], [8.301, 5.58, 2.16], [2.959, 10.872, 7.686], [4.058, 7.345, 3.044], [5.596, 8.349, 4.875], [0.099, 5.882, 2.556], [5.759, 4.99, 2.042], [1.53, 7.638, 3.845], [9.358, 4.796, 4.203], [4.989, 10.718, 6.156], [8.037, 2.289, 4.793], [9.15, 2.451, 0.023], [4.087, 6.271, 0.796], [1.767, 2.722, 5.129], [4.828, 1.094, 8.467], [9.879, 7.324, 4.049], [1.829, 4.602, 0.936], [10.181, 4.668, 0.632], [5.448, 4.543, 10.719], [10.906, 5.795, 7.814], [10.414, 7.881, 6.458], [3.342, 9.436, 4.45], [0.667, 10.004, 10.284], [9.341, 6.239, 10.01], [2.827, 9.23, 1.812], [6.549, 7.514, 2.72], [1.615, 8.414, 6.214], [0.701, 10.107, 7.827], [9.052, 3.004, 2.479], [6.026, 1.882, 6.491]], "Nb": [[9.18, 9.06, 10.538], [4.815, 6.971, 9.311], [2.487, 6.311, 7.8], [4.164, 0.614, 1.701], [7.372, 10.734, 8.145], [7.121, 10.112, 1.533], [8.063, 7.262, 8.113], [6.979, 2.471, 9.326], [10.029, 0.211, 1.229], [4.679, 3.822, 8.055], [9.296, 3.962, 8.7], [0.142, 8.916, 1.874], [9.969, 0.969, 8.88], [2.813, 4.979, 3.373], [6.623, 2.112, 1.439], [0.875, 5.521, 5.433], [7.282, 4.292, 6.44], [9.925, 0.093, 5.97], [5.381, 6.225, 6.821], [1.537, 3.574, 7.954], [4.828, 3.015, 4.204], [10.358, 3.204, 6.194], [7.001, 6.885, 0.133]], "Si": [[3.141, 4.882, 9.921], [8.336, 0.681, 3.224], [0.926, 1.305, 7.033], [3.515, 0.78, 4.363], [7.156, 4.128, 3.691], [7.81, 4.339, 0.099], [2.533, 8.835, 8.798], [9.609, 9.436, 7.998], [10.976, 6.994, 0.286], [0.106, 9.407, 4.484], [8.05, 0.43, 10.619], [8.759, 7.917, 1.888], [0.334, 3.748, 3.576], [5.624, 0.291, 10.59], [6.163, 8.701, 7.144], [5.045, 9.453, 2.796], [2.041, 6.962, 1.718], [4.09, 3.349, 1.61], [1.6, 0.115, 0.985], [6.799, 5.163, 8.906], [6.654, 9.009, 9.952], [8.286, 1.931, 7.112], [3.254, 6.866, 5.284], [3.263, 4.432, 5.978], [0.225, 2.949, 10.255], [9.338, 5.798, 6.247]]}}, "structure_relaxed_by_dft": {"cubic_cell_side_angstrom": 11.071, "positions_angstrom": {"Cu": [[7.405, 10.988, 5.378], [3.479, 1.877, 6.563], [2.263, 2.375, 0.23], [1.72, 1.11, 9.334], [3.926, 8.526, 6.849], [2.299, 2.325, 2.766], [1.683, 10.889, 5.567], [8.26, 8.831, 5.873], [4.859, 9.742, 8.816], [0.271, 7.893, 8.992], [4.451, 2.365, 10.474], [9.01, 9.676, 3.617], [7.548, 6.619, 4.939], [10.563, 1.556, 3.779], [2.31, 7.28, 10.518], [0.76, 5.293, 9.926], [3.196, 10.497, 10.451], [5.338, 5.76, 4.214], [0.187, 2.56, 1.53], [1.491, 11.041, 3.211], [5.834, 0.543, 3.731], [4.86, 8.604, 0.546], [8.355, 5.684, 2.227], [2.988, 10.798, 7.619], [3.964, 7.404, 3.031], [5.539, 8.307, 4.843], [0.068, 5.88, 2.576], [5.897, 4.906, 1.985], [1.476, 7.603, 3.904], [9.381, 4.769, 4.232], [5.018, 10.696, 6.137], [8.097, 2.297, 4.812], [9.144, 2.437, 11.066], [4.088, 6.161, 0.851], [1.784, 2.736, 5.127], [4.793, 1.075, 8.457], [9.844, 7.353, 4.028], [1.789, 4.645, 0.979], [10.123, 4.683, 0.614], [5.456, 4.512, 10.703], [10.931, 5.835, 7.833], [10.433, 7.886, 6.403], [3.274, 9.473, 4.412], [0.638, 10.025, 10.325], [9.471, 6.298, 9.916], [2.783, 9.282, 1.745], [6.492, 7.485, 2.645], [1.624, 8.445, 6.289], [0.735, 10.14, 7.901], [8.988, 3.063, 2.445], [6.056, 1.829, 6.49]], "Nb": [[9.205, 9.072, 10.496], [4.863, 6.974, 9.307], [2.523, 6.275, 7.811], [4.108, 0.635, 1.694], [7.4, 10.693, 8.124], [7.061, 10.144, 1.535], [8.04, 7.205, 8.085], [6.966, 2.455, 9.315], [9.958, 0.178, 1.226], [4.676, 3.797, 8.035], [9.317, 3.975, 8.703], [0.134, 8.933, 1.882], [10.005, 0.954, 8.888], [2.781, 4.98, 3.385], [6.611, 2.061, 1.378], [0.885, 5.482, 5.478], [7.318, 4.245, 6.507], [9.949, 0.058, 5.989], [5.387, 6.193, 6.775], [1.571, 3.579, 8.013], [4.818, 3.062, 4.245], [10.356, 3.196, 6.252], [7.087, 6.859, 0.076]], "Si": [[3.174, 4.866, 9.948], [8.231, 0.739, 3.183], [0.943, 1.314, 7.068], [3.494, 0.821, 4.376], [7.157, 4.207, 3.784], [7.77, 4.284, 0.187], [2.585, 8.797, 8.788], [9.637, 9.423, 7.968], [10.972, 7.008, 0.323], [0.142, 9.436, 4.464], [8.035, 0.405, 10.572], [8.734, 8.039, 1.873], [0.337, 3.761, 3.577], [5.583, 0.298, 10.582], [6.199, 8.677, 7.069], [5.021, 9.47, 2.812], [2.019, 6.994, 1.733], [4.11, 3.393, 1.595], [1.554, 0.207, 0.967], [6.81, 5.133, 8.916], [6.662, 9.093, 10.086], [8.327, 1.9, 7.152], [3.232, 6.87, 5.296], [3.277, 4.437, 5.976], [0.191, 2.956, 10.252], [9.346, 5.794, 6.266]]}}, "run_times": ["tight r²SCAN relaxation in our DFT code, 6 runs (100 atoms): 21 to 50 s each on 16 vCPUs (AMD EPYC, Intel Xeon).", "r²SCAN relaxations in our DFT code at a strain of each sign, 23 runs (100 atoms): 47 to 138 s each on 16 vCPUs (AMD EPYC, Intel Xeon)."]}